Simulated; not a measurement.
{"formula": "GeSi2As3", "space_group": "C2/m", "property": "electronic permittivity and Born charges", "method": {"name": "HSE06 perturbation theory, with the ions held, on the structure from r²SCAN+rVV10", "program": "dft", "known_error": "In our tests of HSE06 on 19 crystals without moments, the electronic permittivity was typically 2% from the measured one, and at worst 35% too low."}, "notes": ["The indices and the reflectance, at normal incidence, hold well below the gap and above the vibrations, and the polarisability is by Clausius and Mossotti's relation. A single permittivity is a mean over directions, and the single index and the reflectance follow from the mean electronic permittivity. The principal indices are listed lowest first, and the birefringence is their spread.", "Tensors have x along a and y in the plane of a and b, and a Born tensor is that of the atom at its site's listed position, with a row for each direction of the field. An element's sites are numbered in the structure's order.", "The structure's stability wasn't tested in HSE06."], "caution": "Some of these results are doubtful; see the notes after them.", "structure": {"cell": {"a": 16.197, "b": 3.702, "c": 9.669, "beta": 106.38}, "sites": [["Ge", "4i", 0.1322, 0, 0.416], ["Si", "4i", 0.2384, 0, 0.2878], ["Si", "4i", 0.4344, 0, 0.9093], ["As", "4i", 0.1492, 0, 0.0469], ["As", "4i", 0.1652, 0, 0.6791], ["As", "4i", 0.4656, 0, 0.6804]], "relaxed_in": "r²SCAN+rVV10", "starting_structure": "a calculated one from the Open Quantum Materials Database"}, "values": {"electronic_permittivity": 9.9, "refractive_index": 3.15, "principal_refractive_indices": [2.849, 3.246, 3.323], "birefringence": 0.474, "reflectance_below_the_gap": 0.268, "electronic_polarisability_Å3_per_formula_unit": 24.8, "electronic_permittivity_tensor": [[8.61, 0, 0.98], [0, 11.0, 0], [0.98, 0, 10.0]], "born_charges_e": [{"site": "Ge", "mean": 0.96, "tensor": [[0.1, 0, 0.26], [0, 1.52, 0], [0.33, 0, 1.25]]}, {"site": "Si1", "mean": 0.98, "tensor": [[0.6, 0, 0.59], [0, 1.48, 0], [0.56, 0, 0.85]]}, {"site": "Si2", "mean": 0.91, "tensor": [[0.37, 0, 0.56], [0, 1.31, 0], [0.58, 0, 1.05]]}, {"site": "As1", "mean": -1.07, "tensor": [[-0.7, 0, -0.46], [0, -1.32, 0], [-0.66, 0, -1.2]]}, {"site": "As2", "mean": -0.78, "tensor": [[-0.12, 0, -0.59], [0, -1.44, 0], [-0.7, 0, -0.78]]}, {"site": "As3", "mean": -0.99, "tensor": [[-0.26, 0, -0.37], [0, -1.55, 0], [-0.11, 0, -1.17]]}]}, "ground_state": {"method": "r²SCAN+rVV10", "program": "dft", "energy_above_hull_meV_per_atom": 7, "magnetic_order": "none"}, "notes_on_the_results": {"notes": ["Those differ slightly, which adds to the error of any difference between the runs, and can by itself fail a check.", "The field's first k-mesh was too coarse, so HSE06's response is from a finer one.", "Light that passes straight through the layers has indices of 3.244 and 3.323, which differ by 0.079.", "Where the gap without exact exchange is narrow or closed, as it is here, HSE06's electronic permittivity can be far off.", "The remaining notes are on the crystal's structure and ground state.", "The crystal lies 7 meV per atom above another structure of this formula, one from OQMD in space group C2/m too but with its atoms arranged differently.", "At its size, the gap in r²SCAN+rVV10 is typically 20 to 40% too narrow, by our tests, and can be under half the real one."]}, "run_times": {"this_property": ["HSE06 single point (12 atoms, 36 k-points): 15 s on 16 vCPUs (AMD EPYC).", "HSE06 DFPT permittivity and Born charges with their ground state (12 atoms, 36 k-points): 10 min on 32 vCPUs (Intel Xeon).", "r²SCAN DFPT permittivity and Born charges with their ground state (12 atoms, 36 k-points): 61 s on 16 vCPUs (Intel Xeon).", "r²SCAN DFPT permittivity and Born charges with their ground state (12 atoms, 96 k-points, 432-point k-mesh for the density and further k-points of its own for the field's response): 2.4 min on 16 vCPUs (Intel Xeon).", "HSE06 DFPT permittivity and Born charges with their ground state (12 atoms, 144 k-points, further k-points of its own for the field's response): 12 min on 32 vCPUs (Intel Xeon).", "Together these used 13 vCPU-hours."]}}